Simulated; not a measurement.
{"formula": "AgZn7Al4", "space_group": "P-3m1", "property": "optical response and colour of a metal", "method": {"name": "r²SCAN", "program": "dft", "known_error": "In our tests on 21 metals, its reflectance near 633 nm missed the measured one by 4 percentage points in the median, but by 19 to 28 in copper, TiN and AuAl₂, and in an earlier test by 38 in VN."}, "notes": ["The spectrum is that of independent particles, without local fields or spin–orbit coupling. The free electrons' damping isn't calculated, but taken as 0.1 eV. The transitions between bands are smeared by 0.1 eV, and their lifetimes, which would smooth peaks and dips, are left out.", "A reflectance is a flat surface's at normal incidence, and the colour is that of its mirror reflection in daylight. They and ε are means over polarisations. The film is free-standing and has that mean ε, and the sunlight is AM1.5G. The sphere is far smaller than the wavelength, and a value for a range is a mean over photon energy. The dip is the lowest clear local minimum from 390 to 750 nm, and its place is only rough.", "The lowest plasmon is taken as the first energy at which ε₁ rises through zero with an ε₂ under 2, or under 5 if that zero is sharp. The strongest peak of energy loss can lie far higher. Over 8 eV ε₁ often grazes zero, so the plasmon can be many eV wide, and another zero could have counted. Its energy hasn't been tested against measurement."], "structure": {"cell": {"a": 2.857, "c": 25.806}, "sites": [["Ag", "1a", 0, 0, 0], ["Zn", "1b", 0, 0, 0.5], ["Zn", "2c", 0, 0, 0.252], ["Zn", "2d", "1/3", "2/3", 0.0851], ["Zn", "2d", "1/3", "2/3", 0.3325], ["Al", "2d", "1/3", "2/3", 0.5838], ["Al", "2d", "1/3", "2/3", 0.8316]], "relaxed_in": "r²SCAN", "starting_structure": "a calculated one from the Alexandria database"}, "values": {"unscreened_plasma_energy_of_free_electrons_eV": 7.8, "least_unscreened_plasma_energy_over_polarisations_eV": 6.29, "polarisation_of_plasmon_and_onset": "across c", "lowest_plasmon_eV": 13.23, "interband_onset_eV": null, "reflectance_percent": {"450 nm": 81, "550 nm": 87, "633 nm": 87, "650 nm": 87}, "permittivity_at_633_nm": {"ε1": -42, "ε2": 22}, "dip_in_reflectance": {"wavelength_nm": 420, "reflectance_percent": 80}, "interband_ε2": {"0.5 eV": 143, "0.75 eV": 113, "1 eV": 112, "1.25 eV": 75, "1.5 eV": 47, "2 eV": 20, "3 eV": 13, "5 eV": 1.8}, "plasmonic_quality_−ε1/ε2_at_633_nm": 1.9, "colour_CIELAB": {"L*": 94, "a*": 0, "b*": 4, "C*": 4}, "sunlight_absorbed_by_an_opaque_piece_percent": 14, "daylight_through_a_10_nm_film_percent": 12, "width_of_hyperbolic_range_eV": 0.0, "absorption_of_a_small_sphere_in_water_um2_per_um3": {"400 to 700 nm": 5.4, "700 to 1350 nm": 1.0}, "mean_interband_ε2_from_800_to_2500_nm": 95}, "ground_state": {"method": "r²SCAN", "program": "dft", "energy_above_hull_meV_per_atom": 33, "magnetic_order": "none"}, "notes_on_the_results": {"notes": ["The free electrons' plasma energy is 7.80 eV (8.5 across c and 6.3 along c). The plasmon is given for light polarised across c, where the crystal conducts best. With the transitions between bands, the lowest plasmon lies at 13.23 eV, where that polarisation's ε₁ rises through zero and ε₂, with the free electrons' part, is 0.62.", "For light polarised across c, the ε₂ of the transitions between bands is already over 1 at 0.3 eV, the lowest energy that is looked at, so no onset is given. A clear window, in which it stays under 1 just above the plasmon, is looked for only where the plasmon lies under 5 eV.", "At 633 nm, depending on the polarisation, it reflects 89% across c and 83% along c, a contrast of 6 points.", "The absorption of a small sphere of it in water has no strong, clear peak between 0.5 and 5 eV, but rises to 55 μm² per μm³ by 5 eV. The sphere's plasmon needs ε₁ near −3.5 and a small ε₂."]}, "run_times": {"this_property": ["r²SCAN single point with independent-particle optics (12 atoms, 441 k-points, 56 empty bands, k·p interpolation between the k-points): 20 min on 4 vCPUs (AMD EPYC)."]}}